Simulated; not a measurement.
{"material": "amorphous SiO₂/largely crystalline HfO₂ with an oxide layer of V", "family": "dipole layers between amorphous silica and largely crystalline hafnia", "design": {"dopant": "V", "codopant": null, "share": 50}, "added_cations_1e14_per_cm2": {"V": 7.26}, "method": "Learned potentials made this structure. NEP89 quenched the two films, and PET-MAD relaxed them, and then, with every mass set to 25 u, melted the middle of the stack at 5000 K, held it at 3200 K for 4.5 ps, cooled it to 1400 K in 9 ps and then to 100 K, and relaxed it. r²SCAN at 500 eV (PAW, Γ point, dipole correction) then relaxed it for up to 12 steps, towards 0.12 eV/Å. Atoms tagged 0 stayed where the potentials put them, and those tagged 2 moved as one body. The undoped stacks' and crystalline oxides' values were calculated beforehand in the DFT code, with the same PAW files. A threshold shift is the vacuum step of a blank, which is the same stack with a layer of HfO₂, less this stack's.", "check_against_measurements": "This method missed its check: for six elements, differences between mean shifts were 0.32 V off, where 0.25 was allowed and predicting no change gives 0.44. That supports a large change's direction, and not its size. The other quantities are unchecked. No measured shift was compared for V.", "limits": "There is no silicon channel, gate metal or fixed charge, and the layer was put at the interface by hand. The potentials have no explicit long-range electrostatics. PET-MAD's energies favour large dipoles more than r²SCAN's do, so it probably exaggerates differences between layers. The slab's free faces can set its gap. The melt's height is fixed by an assumed volume for each oxide, which the added thickness mostly repeats.", "note": "This is one small glass. Its step scatters from glass to glass by 0.6 to 1.2 V, depending on the layer, so only the mean of many is a prediction. A state's shares are as the DFT code divides it among the atoms, and another division would give other shares.", "zero_of_the_shifts": "The blank only adds HfO₂ to HfO₂, which should shift nothing, yet its vacuum step lies 0.26 ± 0.05 V from that of the stack with no layer, for an unknown cause. So the zero of these shifts is unsure by about that much, and those from the blank were mostly more negative than the measured ones.", "threshold_shift_of_all_cells_V": {"mean": -0.254, "standard_error": 0.067, "cells": 125, "mean_from_the_stack_with_no_layer": 0.003}, "r2SCAN": {"vacuum_step_hafnia_less_silica_eV": -1.182, "slab_gap_eV": 1.866, "highest_filled_state_shares": {"Si": 0.0, "O": 0.95, "Hf": 0.05, "V": 0.0}, "lowest_empty_state_shares": {"Si": 0.0, "O": 0.24, "Hf": 0.02, "V": 0.74}, "threshold_shift_V": -0.596, "largest_force_left_eV_per_angstrom": 0.073, "dopants": {"V": {"effective_coordination_number": 4.03, "oxygen_bond_angstrom": 1.743, "share_of_its_oxygens_on_Si": 0.03, "share_of_its_oxygens_on_Hf": 0.79}}, "Si_O_Si_bridges": 47, "oxygens_on_one_Si": 2, "O_O_bonds": 0}, "structure_from_the_learned_potentials": {"cell_angstrom": [10.5, 10.5, 30.0], "elements": "Si O O Si O O O O O O O O O O Si O O O O Si O Si O Si O O O Si O O Si O Si Si O O O O O Si O O Si Si Si Si Si O O O O O O Si Si O O O Si Si Si Si O O O O O O Si Si O O O O O Hf O O Hf Hf O O O Hf Hf O Hf O Hf O O Hf O O O O O O O O O O Hf Hf O Hf O Hf Hf Hf O O Hf O O O O O O O O Hf O O O O O O Hf O O Hf O Hf Hf O Hf O Hf Hf Hf O O O O V V O O O V V V O O O O V O O V O O O O O O O O V O O", "tags": "0110000011001011011111110101001001100110111010111110011011000011000001101222211212122212221112222212212111211111211122111211212112221111222121221111111111111111111111111111", "positions_angstrom": [[5.218, 5.362, 7.985], [1.301, 6.273, 11.774], [8.125, 3.868, 9.258], [4.324, 3.213, 6.096], [1.137, 1.319, 5.911], [6.629, 0.207, 6.114], [0.399, 10.289, 8.066], [4.559, 6.758, 7.426], [2.311, 4.752, 9.908], [2.035, 1.164, 12.302], [2.836, 3.386, 5.454], [2.194, 7.564, 6.642], [0.841, 8.113, 9.903], [7.838, 1.337, 8.231], [1.722, 3.359, 9.306], [9.731, 5.953, 10.069], [4.456, 1.588, 6.224], [9.097, 9.324, 9.836], [6.166, 6.666, 11.652], [8.916, 1.506, 12.152], [5.316, 5.338, 9.587], [4.471, 9.734, 9.404], [3.717, 0.008, 10.58], [6.094, 2.496, 11.745], [0.028, 6.51, 5.493], [9.303, 10.444, 12.333], [10.154, 7.907, 7.647], [0.16, 7.007, 10.908], [5.563, 3.87, 5.22], [4.366, 4.037, 7.518], [1.239, 2.378, 13.059], [4.326, 9.26, 6.273], [7.028, 4.199, 5.921], [9.515, 4.69, 9.075], [9.691, 7.837, 11.911], [3.38, 8.829, 8.638], [7.637, 2.713, 6.13], [5.484, 8.709, 10.124], [4.575, 1.974, 12.042], [1.472, 2.885, 6.19], [3.843, 5.436, 11.853], [7.305, 8.999, 11.869], [5.912, 8.253, 11.614], [0.607, 7.782, 6.323], [2.315, 5.042, 11.526], [0.201, 0.11, 6.444], [8.85, 9.151, 11.467], [6.094, 4.106, 11.882], [10.116, 2.328, 12.885], [4.615, 3.439, 18.664], [6.4, 8.735, 14.75], [1.792, 2.91, 7.782], [9.182, 0.542, 6.133], [5.337, 5.365, 11.211], [7.842, 2.286, 9.516], [9.522, 5.233, 7.543], [6.377, 2.13, 10.191], [2.597, 2.254, 10.08], [10.381, 8.952, 8.879], [7.81, 1.194, 6.629], [5.103, 0.162, 6.666], [3.623, 8.076, 7.212], [0.124, 3.57, 9.482], [8.951, 1.759, 10.559], [5.194, 0.178, 8.273], [0.514, 9.245, 5.609], [6.644, 5.122, 7.216], [0.252, 3.848, 5.717], [9.777, 5.136, 5.956], [3.257, 1.372, 11.262], [1.801, 3.77, 12.413], [8.309, 4.967, 5.234], [8.222, 6.62, 16.228], [5.406, 8.47, 22.956], [5.407, 5.751, 22.771], [1.909, 7.006, 24.353], [1.908, 5.752, 22.771], [4.811, 4.371, 16.014], [9.182, 5.71, 20.449], [5.404, 1.75, 24.345], [7.973, 5.55, 18.656], [3.654, 0.457, 24.709], [2.092, 0.52, 19.772], [7.155, 9.588, 23.242], [0.156, 4.343, 23.259], [1.903, 3.225, 22.963], [2.394, 0.791, 15.832], [7.152, 2.897, 24.779], [8.903, 1.75, 24.347], [8.906, 3.228, 22.966], [5.35, 5.499, 19.727], [2.301, 2.126, 20.95], [3.626, 4.085, 21.123], [7.155, 8.152, 24.775], [1.899, 0.502, 22.758], [8.91, 5.756, 22.777], [8.902, 0.503, 22.758], [1.908, 8.472, 22.955], [5.156, 9.073, 16.866], [0.153, 2.897, 24.78], [5.404, 0.499, 22.757], [2.381, 5.27, 14.878], [3.656, 4.34, 23.252], [0.232, 0.743, 19.117], [0.122, 9.653, 21.022], [3.135, 5.179, 19.301], [3.657, 8.154, 24.774], [1.818, 8.67, 20.241], [0.668, 3.568, 17.798], [7.264, 8.444, 16.638], [7.422, 4.176, 21.14], [2.368, 6.768, 20.079], [5.406, 7.004, 24.354], [3.564, 9.404, 21.156], [4.339, 1.679, 20.747], [9.635, 2.602, 18.857], [7.152, 0.456, 24.714], [3.659, 5.709, 24.726], [8.684, 0.318, 19.383], [1.639, 2.108, 14.612], [3.617, 6.573, 17.692], [3.657, 9.588, 23.238], [10.206, 4.177, 21.162], [6.968, 1.978, 20.142], [7.157, 5.709, 24.732], [0.294, 9.234, 18.481], [8.907, 8.475, 22.964], [7.096, 9.668, 21.169], [8.917, 2.524, 20.837], [5.406, 3.224, 22.96], [0.164, 5.709, 24.735], [1.902, 1.75, 24.346], [6.681, 2.499, 17.357], [5.544, 3.423, 20.579], [5.271, 10.321, 20.637], [9.259, 9.027, 16.077], [0.158, 9.59, 23.24], [0.151, 0.455, 24.715], [8.909, 7.007, 24.36], [8.777, 8.836, 20.303], [7.155, 4.342, 23.257], [1.096, 1.539, 17.343], [3.654, 2.898, 24.775], [0.161, 8.153, 24.773], [6.112, 6.917, 17.546], [3.441, 5.585, 15.999], [9.361, 5.778, 17.168], [4.109, 7.146, 15.15], [0.233, 1.715, 20.972], [7.546, 7.061, 20.668], [4.384, 8.168, 18.066], [4.727, 8.664, 14.512], [7.229, 0.977, 18.332], [10.209, 7.341, 20.453], [1.39, 9.526, 15.907], [2.416, 4.597, 17.323], [5.763, 0.279, 18.709], [5.057, 3.0, 17.084], [8.004, 8.301, 18.529], [4.768, 8.593, 12.735], [6.602, 6.616, 19.193], [3.763, 10.062, 14.818], [9.795, 4.375, 16.38], [0.259, 6.959, 16.767], [10.357, 5.282, 18.674], [2.961, 8.975, 18.477], [7.372, 1.908, 12.613], [7.569, 0.073, 16.991], [5.325, 8.257, 19.529], [0.206, 8.678, 16.783], [4.034, 1.751, 16.586], [1.856, 3.442, 19.473]]}, "structure_after_r2SCAN": {"cell_angstrom": [10.5, 10.5, 30.0], "elements": "Si O O Si O O O O O O O O O O Si O O O O Si O Si O Si O O O Si O O Si O Si Si O O O O O Si O O Si Si Si Si Si O O O O O O Si Si O O O Si Si Si Si O O O O O O Si Si O O O O O Hf O O Hf Hf O O O Hf Hf O Hf O Hf O O Hf O O O O O O O O O O Hf Hf O Hf O Hf Hf Hf O O Hf O O O O O O O O Hf O O O O O O Hf O O Hf O Hf Hf O Hf O Hf Hf Hf O O O O V V O O O V V V O O O O V O O V O O O O O O O O V O O", "tags": "0110000011001011011111110101001001100110111010111110011011000011000001101222211212122212221112222212212111211111211122111211212112221111222121221111111111111111111111111111", "positions_angstrom": [[5.218, 5.362, 7.985], [1.348, 6.363, 11.742], [8.146, 3.883, 9.264], [4.324, 3.213, 6.096], [1.137, 1.319, 5.911], [6.629, 0.207, 6.114], [0.399, 10.289, 8.066], [4.559, 6.758, 7.426], [2.318, 4.859, 9.814], [2.045, 1.269, 12.289], [2.836, 3.386, 5.454], [2.194, 7.564, 6.642], [0.858, 8.145, 9.894], [7.838, 1.337, 8.231], [1.75, 3.424, 9.284], [9.744, 5.987, 10.068], [4.456, 1.588, 6.224], [9.105, 9.335, 9.835], [6.084, 6.76, 11.713], [8.931, 1.541, 12.146], [5.357, 5.379, 9.586], [4.448, 9.764, 9.4], [3.686, 0.075, 10.547], [6.118, 2.556, 11.736], [0.028, 6.51, 5.493], [9.331, 10.483, 12.33], [10.154, 7.907, 7.647], [0.171, 7.05, 10.9], [5.563, 3.87, 5.22], [4.366, 4.037, 7.518], [1.239, 2.508, 12.989], [4.326, 9.26, 6.273], [7.028, 4.199, 5.921], [9.532, 4.713, 9.081], [9.717, 7.874, 11.917], [3.38, 8.829, 8.638], [7.637, 2.713, 6.13], [5.481, 8.769, 10.128], [4.602, 2.03, 12.035], [1.472, 2.885, 6.19], [3.85, 5.442, 11.812], [7.341, 9.033, 11.856], [5.916, 8.358, 11.622], [0.607, 7.782, 6.323], [2.325, 5.126, 11.438], [0.201, 0.11, 6.444], [8.882, 9.186, 11.468], [6.131, 4.168, 11.866], [10.12, 2.38, 12.874], [4.754, 4.184, 18.601], [6.503, 9.338, 14.73], [1.792, 2.91, 7.782], [9.182, 0.542, 6.133], [5.352, 5.423, 11.209], [7.856, 2.3, 9.506], [9.522, 5.233, 7.543], [6.392, 2.169, 10.187], [2.666, 2.372, 10.082], [10.381, 8.952, 8.879], [7.81, 1.194, 6.629], [5.103, 0.162, 6.666], [3.623, 8.076, 7.212], [0.152, 3.608, 9.496], [8.964, 1.771, 10.55], [5.194, 0.178, 8.273], [0.514, 9.245, 5.609], [6.644, 5.122, 7.216], [0.252, 3.848, 5.717], [9.777, 5.136, 5.956], [3.278, 1.447, 11.252], [1.742, 3.873, 12.28], [8.309, 4.967, 5.234], [8.368, 7.362, 16.215], [5.534, 9.232, 22.906], [5.535, 6.513, 22.722], [2.037, 7.768, 24.303], [2.036, 6.514, 22.722], [4.949, 5.039, 15.95], [9.326, 6.448, 20.405], [5.532, 2.512, 24.295], [8.117, 6.31, 18.622], [3.782, 1.219, 24.66], [2.24, 1.262, 19.722], [7.283, 10.35, 23.192], [0.284, 5.105, 23.209], [2.031, 3.987, 22.913], [2.572, 1.368, 15.86], [7.28, 3.659, 24.729], [9.03, 2.512, 24.297], [9.033, 3.99, 22.916], [5.507, 6.243, 19.689], [2.443, 2.868, 20.896], [3.757, 4.818, 21.058], [7.283, 8.914, 24.725], [2.027, 1.264, 22.708], [9.038, 6.518, 22.728], [9.03, 1.265, 22.708], [2.035, 9.234, 22.905], [5.26, 9.804, 16.86], [0.281, 3.659, 24.731], [5.532, 1.261, 22.707], [2.593, 5.854, 14.731], [3.783, 5.102, 23.202], [0.377, 1.448, 19.087], [0.254, 10.401, 20.98], [3.251, 5.892, 19.236], [3.785, 8.916, 24.724], [1.942, 9.362, 20.228], [0.76, 4.242, 17.741], [7.409, 9.188, 16.607], [7.555, 4.923, 21.097], [2.514, 7.473, 20.039], [5.534, 7.766, 24.304], [3.688, 10.128, 21.112], [4.493, 2.414, 20.678], [9.771, 3.297, 18.809], [7.28, 1.218, 24.664], [3.787, 6.471, 24.676], [8.819, 1.037, 19.358], [1.714, 2.465, 14.535], [3.773, 7.243, 17.659], [3.784, 10.35, 23.188], [10.342, 4.914, 21.115], [7.135, 2.767, 20.026], [7.284, 6.471, 24.682], [0.422, 9.932, 18.466], [9.034, 9.237, 22.914], [7.22, 10.425, 21.123], [9.06, 3.247, 20.816], [5.534, 3.986, 22.91], [0.292, 6.472, 24.685], [2.03, 2.512, 24.296], [6.826, 3.215, 17.266], [5.688, 4.171, 20.523], [5.384, 11.043, 20.588], [9.422, 9.743, 16.051], [0.285, 10.352, 23.19], [0.279, 1.217, 24.665], [9.036, 7.769, 24.31], [8.901, 9.576, 20.278], [7.283, 5.104, 23.207], [1.242, 2.226, 17.301], [3.781, 3.66, 24.725], [0.288, 8.915, 24.724], [6.244, 7.653, 17.509], [3.534, 6.198, 15.946], [9.466, 6.473, 17.149], [4.186, 7.81, 15.198], [0.38, 2.457, 20.919], [7.694, 7.804, 20.643], [4.512, 8.852, 18.029], [4.831, 9.24, 14.467], [7.382, 1.714, 18.295], [10.358, 8.076, 20.407], [1.612, 10.099, 15.939], [2.498, 5.311, 17.224], [5.914, 1.022, 18.675], [5.202, 3.692, 17.028], [8.11, 9.045, 18.51], [4.842, 8.905, 12.725], [6.725, 7.385, 19.165], [3.909, 10.663, 14.73], [9.887, 5.067, 16.351], [0.388, 7.634, 16.768], [10.498, 5.973, 18.636], [3.091, 9.657, 18.472], [7.39, 1.956, 12.606], [7.722, 0.807, 16.951], [5.47, 8.983, 19.502], [0.348, 9.345, 16.78], [4.177, 2.424, 16.555], [1.981, 4.16, 19.397]]}, "run_times": ["melt and quench of 2 cells with the learned potential PET-MAD, 64 runs (172 atoms): 2,081 to 5,936 s each on 4 vCPUs (AMD EPYC, Intel Xeon).", "r²SCAN relaxation, 128 runs (172 atoms): 104 to 733 s each on 16 vCPUs (AMD EPYC, Intel Xeon).", "HSE06 single point, 4 runs (172 atoms): 557 to 805 s each on 16 vCPUs (AMD EPYC)."]}